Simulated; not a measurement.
{"formula": "Ga3AlSb4", "space_group": "P-43m", "property": "point defect", "of": {"defect": "Sb on Al's site"}, "method": {"name": "HSE06 supercell at one k-point, with the atoms held where r²SCAN+rVV10 left them after a search in PBEsol, and corrected for its size", "program": "VASP 6.6.1, with our DFT code for the band gap and the permittivities, and pydefect 0.10.1 for the correction", "known_error": "This sort of defect wasn't checked systematically, but donors' levels deeper than 0.1 eV were 0.3 eV from measured ones on average, and anion vacancies' 0.5 eV."}, "notes": ["Charges from +2 to −2 were calculated, in a supercell of 48 atoms whose images lie 10.6 Å apart. There, at one mean-value k-point, away from Γ, VASP relaxed 17 defect structures with PBEsol, and then, with r²SCAN+rVV10, the best at each charge that the defect held. A relaxation stops, often at its first step in the second functional, once it is predicted to gain under 4 meV more in the first or 8 meV in the second, and that gain is counted. One that runs out of steps may have up to 50 meV left. The size correction (after Kumagai and Oba) uses a static permittivity of 14.8.", "Only the nearest neighbours are listed, so longer bonds may be left out.", "The remaining notes are on the crystal's structure and ground state.", "Without spin–orbit coupling, a narrow gap in r²SCAN+rVV10 of a compound of Sb, Te, Hg or Tl can be too wide as well as too narrow.", "With spin–orbit coupling a gap in r²SCAN+rVV10 is usually too narrow, so it needn't be nearer the real one than the gap without."], "structure": {"cell": {"a": 6.119}, "sites": [["Ga", "3c", 0, 0.5, 0.5], ["Al", "1a", 0, 0, 0], ["Sb", "4e", 0.2507, 0.2507, 0.2507]], "relaxed_in": "r²SCAN+rVV10", "starting_structure": "an ordered model of a disordered alloy, made by putting other elements into a structure from the Materials Project or the Crystallography Open Database and relaxing it with the learned potential PET-OMat"}, "values": {"host_band_gap_eV": 1.06, "stable_charges": [2, 1, 0], "transition_levels": [{"charges": "+2/+1", "above_valence_band_eV": 0.55, "below_conduction_band_eV": 0.51}, {"charges": "+1/0", "above_valence_band_eV": 0.87, "below_conduction_band_eV": 0.19}]}, "ground_state": {"method": "r²SCAN+rVV10", "program": "our DFT code", "energy_above_hull_meV_per_atom": 2, "magnetic_order": "none"}, "notes_on_the_results": {"notes": ["VASP then ran HSE06 on five of the defect's structures and on the perfect cell, with the atoms held. Those are the states that were stable in r²SCAN or might become so, and the hybrid hasn't tested any other charge. The valence-band top is the perfect cell's highest level, moved by r²SCAN's step from its k-point to the true top, and the gap of 1.1 eV is HSE06's by our DFT code. These values leave out spin–orbit coupling, which narrows the ground state's gap by 0.22 eV.", "As the Fermi level rises through the gap, the defect's charge goes from +2 to +1, then 0. (+2/+1) lies 0.55 eV above the valence-band top and 0.51 eV below the conduction-band bottom. (+1/0) lies 0.87 eV above the valence-band top and 0.19 eV below the conduction-band bottom. No negative state was found to be stable in the gap (though the crossing (0/−1) lies only 0.43 eV inside the conduction band).", "Counting from the valence-band top, the study from r²SCAN+rVV10's energies, in the same gap, has (+2/+1) at 0.41 eV; (+1/0) at 0.75 eV.", "At a charge of +2, it has 4 Sb at 2.83 Å, where Al had 4 Sb at 2.66 Å. At a charge of +1, with one unpaired electron and 80% of the atoms' spin on five Sb, it has 4 Sb at 2.88 Å, where Al had 4 Sb at 2.66 Å. At a charge of 0, it has 4 Sb at 2.93 Å, where Al had 4 Sb at 2.66 Å."]}, "run_times": {"this_property": ["Our DFT code, r²SCAN single point, 2 runs (8 atoms): 6 s (54 k-points) and 10 s (256 k-points) on 4 vCPUs (AMD EPYC).", "Our DFT code, r²SCAN single point with band energies, 3 runs (8 atoms, 5×5×5 k-mesh): from 6 s (bands at 4 k-points) to 12 s (bands at 36 k-points) on 4 vCPUs (AMD EPYC), summing to 27 s.", "Our DFT code, HSE06 single point with band energies (8 atoms, 5×5×5 k-mesh, bands at 2 k-points): 44 s on 16 vCPUs (AMD EPYC).", "Our DFT code, r²SCAN DFPT Γ-point phonons, permittivity and Born charges with their ground state (8 atoms, 256 k-points, 256-point k-mesh for the density and further k-points of its own for the field's response): 49 s on 16 vCPUs (AMD EPYC).", "pydefect, finite-size charge corrections, 20 runs: 2 to 3 s each on 4 vCPUs, summing to 43 s.", "Its runs, timed or not, include those on the perfect crystal, and the semilocal search for the defect's structures."]}}